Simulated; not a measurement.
{"formula": "Ca6In5Bi", "space_group": "Cmmm", "property": "electric field gradients and quadrupole couplings", "method": {"name": "r²SCAN", "program": "dft", "known_error": "In our tests on 74 crystals, 83 quadrupole couplings of various elements lay typically 10% from the measured ones, and within 25% four times in five, though small ones can be far off."}, "notes": ["The gradients are for atoms at rest. Vzz is the tensor's principal value of largest size. A coupling is the size of eQVzz/h, for the isotope's tabulated quadrupole moment Q (Stone, IAEA, INDC(NDS)-0833, 2021, and for Bi arXiv:2503.19488). A site's number counts its element's sites in the structure's order. The gradients are calculated with harder PAW data than usual, which can change the gradients at elements other than Bi by about a tenth.", "Spin–orbit coupling is left out, which can move the gradients at and beside In and Bi. In our tests it moved some heavy elements' by next to nothing, and Bi's in Bi₂Se₃ by over half."], "caution": "Some of these results are doubtful; see the notes after them.", "structure": {"cell": {"a": 5.481, "b": 16.708, "c": 7.548}, "sites": [["Ca", "4k", 0, 0, 0.254], ["Ca", "8n", 0, 0.3361, 0.2469], ["In", "2b", 0.5, 0, 0], ["In", "4i", 0, 0.1686, 0], ["In", "4j", 0, 0.1805, 0.5], ["Bi", "2c", 0.5, 0, 0.5]], "relaxed_in": "r²SCAN", "starting_structure": "a calculated one from the Alexandria database"}, "values": {"sites": {"Ca1": {"Vzz_1e21_V_per_m2": -0.54, "asymmetry": 0.18, "isotope": "43Ca", "quadrupole_coupling_size_MHz": 0.531, "highest_NQR_line_MHz": 0.114}, "Ca2": {"Vzz_1e21_V_per_m2": -0.49, "asymmetry": 0.6, "isotope": "43Ca", "quadrupole_coupling_size_MHz": 0.488, "highest_NQR_line_MHz": 0.101}, "In1": {"Vzz_1e21_V_per_m2": 7.88, "asymmetry": 0.01, "isotope": "115In", "quadrupole_coupling_size_MHz": 147, "highest_NQR_line_MHz": 24.5}, "In2": {"Vzz_1e21_V_per_m2": 1.92, "asymmetry": 0.77, "isotope": "115In", "quadrupole_coupling_size_MHz": 35.8, "highest_NQR_line_MHz": 5.67}, "In3": {"Vzz_1e21_V_per_m2": 0.57, "asymmetry": 0.93, "isotope": "115In", "quadrupole_coupling_size_MHz": 10.7, "highest_NQR_line_MHz": 1.65}, "Bi": {"Vzz_1e21_V_per_m2": 28.4, "asymmetry": 0.18, "Vzz_axis": "along c", "isotope": "209Bi", "quadrupole_coupling_size_MHz": 290, "highest_NQR_line_MHz": 48.2}}}, "ground_state": {"method": "r²SCAN", "program": "dft", "energy_above_hull_meV_per_atom": 61, "magnetic_order": "none"}, "notes_on_the_results": {"notes": ["By Löwdin's projections, Bi's p orbital along the axis of Vzz holds 1.19 electrons, and the two across it 1.32 each on average. These counts move charge from anions to cations, so they compare only between sites with like neighbours, and to about 0.03 electron. In our tests an imbalance of under 0.2 electron followed the gradient poorly.", "At Ca1, Ca2, In1, In2 and In3, a coarser mesh of k-points may change the gradient by up to a quarter, or by 0.04 × 10²¹ V/m² where it is small.", "Where the asymmetry is near 1, Vzz's sign and axis say little."]}, "run_times": {"this_property": ["r²SCAN single point with electric field gradients, 2 runs (12 atoms, 800 eV cutoff): 25 s (270 k-points) and 39 s (540 k-points) on 16 vCPUs (AMD EPYC).", "r²SCAN single point (12 atoms, 270 k-points): 14 s on 16 vCPUs (AMD EPYC).", "Together these used 21 vCPU-minutes."]}}